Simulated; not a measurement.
{"material": "amorphous SiO₂/largely crystalline HfO₂ with an oxide layer of 50% Dy and 50% Gd", "family": "dipole layers between amorphous silica and largely crystalline hafnia", "design": {"dopant": "Dy", "codopant": "Gd", "share": 50}, "added_cations_1e14_per_cm2": {"Dy": 3.63, "Gd": 3.63}, "method": "Learned potentials made this structure. NEP89 quenched the two films, and PET-MAD relaxed them, and then, with every mass set to 25 u, melted the middle of the stack at 5000 K, held it at 3200 K for 4.5 ps, cooled it to 1400 K in 9 ps and then to 100 K, and relaxed it. r²SCAN in VASP at 420 eV (PAW, Γ point, dipole correction) then relaxed it for up to 12 steps, towards 0.12 eV/Å. Atoms tagged 0 stayed where the potentials put them, and those tagged 2 moved as one body. A threshold shift is the vacuum step of a blank, which is the same stack with a layer of HfO₂, less this stack's. The learned potential is poor for open 4f shells, so it melted Y in place of Dy, and only the DFT relaxation tells the two apart. There Dy is trivalent, with its 4f electrons held in the core, so their levels are left out of the gap. The learned potential is poor for open 4f shells, so it melted Y in place of Gd, and only the DFT relaxation tells the two apart. There Gd is trivalent, with its 4f electrons held in the core, so their levels are left out of the gap. Our DFT code has no PAW file of Eu, Gd or Yb with 4f in the core, so VASP calculated these cells. The undoped ones are our DFT code's.", "check_against_measurements": "This method missed its check: for six elements, differences between mean shifts were 0.32 V off, where 0.25 was allowed and predicting no change gives 0.44. That supports a large change's direction, and not its size. The other quantities are unchecked. Measured with Dy alone, in other stacks: about −0.25 V from a 1 nm cap, of which an unknown share reached the interface (Van Elshocht et al., Journal of Vacuum Science and Technology B 27, 209, 2009). Measured with Gd alone, in other stacks: about −0.35 V from a cap of unknown dose, though +0.11 V without the gate's silicon overlayer (Caraveo-Frescas et al., Applied Physics Letters, 2012).", "limits": "There is no silicon channel, gate metal or fixed charge, and the layer was put at the interface by hand. The potentials have no explicit long-range electrostatics. PET-MAD's energies favour large dipoles more than r²SCAN's do, so it probably exaggerates differences between layers. The slab's free faces can set its gap. The melt's height is fixed by an assumed volume for each oxide, which the added thickness mostly repeats.", "note": "This is one small glass. Its step scatters from glass to glass by 0.6 to 1.2 V, depending on the layer, so only the mean of many is a prediction. A state's shares are of its weight inside VASP's PAW spheres, and another division would give other shares.", "caution": "Some of these results are doubtful; see the notes after them.", "zero_of_the_shifts": "The blank only adds HfO₂ to HfO₂, which should shift nothing, yet its vacuum step lies 0.26 ± 0.05 V from that of the stack with no layer, for an unknown cause. So the zero of these shifts is unsure by about that much, and those from the blank were mostly more negative than the measured ones.", "threshold_shift_of_all_cells_V": {"mean": -0.397, "standard_error": 0.07, "cells": 128, "mean_from_the_stack_with_no_layer": -0.133}, "r2SCAN": {"vacuum_step_hafnia_less_silica_eV": -0.431, "slab_gap_eV": 4.185, "highest_filled_state_shares": {"O": 0.94, "Si": 0.0, "Hf": 0.06, "Dy": 0.0, "Gd": 0.0}, "lowest_empty_state_shares": {"O": 0.18, "Si": 0.0, "Hf": 0.7, "Dy": 0.0, "Gd": 0.12}, "threshold_shift_V": -1.118, "largest_force_left_eV_per_angstrom": 0.442, "dopants": {"Dy": {"effective_coordination_number": 4.57, "oxygen_bond_angstrom": 2.215, "share_of_its_oxygens_on_Si": 0.42, "share_of_its_oxygens_on_Hf": 0.68}, "Gd": {"effective_coordination_number": 4.81, "oxygen_bond_angstrom": 2.288, "share_of_its_oxygens_on_Si": 0.37, "share_of_its_oxygens_on_Hf": 0.68}}, "Si_O_Si_bridges": 40, "oxygens_on_one_Si": 16, "O_O_bonds": 0}, "structure_from_the_learned_potentials": {"cell_angstrom": [10.5, 10.5, 29.0], "elements": "O O Si O O O O O O O Si O O O Si Si O O Si Si O O Si Si O O Si O Si Si O Si Si Si Si Si O Si Si O Si O Si O O O O O Si O O O O O O Si O O O O O O O Si O O Si O O O O O Hf O O Hf O O O O O Hf Hf Hf O Hf O O O O Hf O O O Hf O O Hf Hf O O O O O O O Hf O O O Hf Hf Hf O O O O O O O O Hf O O O Hf Hf Hf O Hf O Hf O O Hf O O O O Hf Hf Hf O O O O Dy O O Gd Dy O O Dy Gd O Gd O O Dy O Gd O O", "tags": "01011101001011010000100101111100011100000000010100001111011111011111100021121221221111222221221111221121121221112112212122112112122221121122122111111111111111111111", "positions_angstrom": [[8.918, 8.432, 8.219], [3.607, 10.268, 12.401], [9.775, 1.052, 6.986], [7.738, 10.146, 9.97], [1.215, 8.709, 12.269], [5.486, 0.736, 10.906], [4.837, 8.443, 7.817], [3.076, 5.014, 15.333], [6.283, 1.078, 8.433], [0.777, 1.049, 6.398], [6.756, 8.006, 12.002], [5.702, 6.305, 5.389], [0.85, 0.387, 10.861], [4.693, 6.363, 9.756], [7.134, 6.383, 6.261], [3.537, 9.182, 13.7], [3.78, 4.45, 5.134], [2.109, 9.531, 5.274], [1.842, 8.138, 6.115], [5.511, 2.351, 7.788], [5.673, 3.433, 16.966], [2.535, 3.349, 7.088], [4.111, 5.93, 5.785], [8.687, 3.428, 10.293], [6.579, 3.515, 7.565], [9.702, 10.407, 12.825], [0.409, 1.492, 9.813], [2.369, 6.515, 11.07], [0.094, 9.728, 11.718], [8.527, 8.732, 9.769], [4.159, 5.885, 7.409], [8.142, 3.76, 7.287], [2.794, 3.078, 8.657], [0.007, 2.554, 17.853], [1.813, 7.205, 12.428], [3.36, 6.393, 16.133], [8.94, 2.442, 6.686], [2.239, 0.499, 5.972], [9.228, 8.556, 6.629], [8.087, 7.658, 5.859], [5.133, 6.892, 8.252], [8.111, 5.044, 6.262], [3.501, 2.99, 5.823], [4.367, 2.756, 8.856], [4.866, 2.257, 6.313], [6.308, 0.996, 14.865], [2.849, 6.98, 5.466], [4.122, 4.495, 11.53], [3.508, 9.333, 8.147], [3.264, 0.193, 7.253], [6.653, 6.576, 7.803], [2.259, 8.384, 7.684], [7.599, 7.666, 10.624], [10.118, 2.706, 10.56], [0.734, 6.3, 13.203], [4.497, 9.954, 11.066], [0.204, 7.961, 6.172], [2.578, 4.507, 9.419], [7.458, 2.33, 10.415], [6.324, 6.659, 12.851], [5.394, 8.672, 11.409], [2.697, 10.013, 14.794], [8.663, 4.085, 8.798], [6.788, 0.927, 9.952], [3.603, 9.72, 9.725], [8.427, 4.389, 11.557], [3.427, 5.455, 10.434], [1.812, 1.978, 9.217], [3.133, 7.655, 13.314], [9.102, 10.183, 6.377], [2.8, 1.732, 5.041], [9.939, 0.973, 8.606], [10.326, 8.001, 23.533], [6.859, 2.322, 19.482], [8.527, 0.133, 20.406], [6.825, 2.753, 23.535], [3.439, 5.837, 17.71], [1.578, 4.047, 23.907], [3.326, 1.278, 22.145], [8.679, 6.492, 20.342], [10.324, 9.253, 21.949], [3.326, 2.752, 23.533], [5.849, 3.818, 18.921], [10.185, 0.227, 19.405], [9.964, 4.984, 15.309], [8.536, 5.13, 16.775], [8.576, 1.608, 23.959], [3.326, 6.529, 22.147], [6.827, 6.528, 22.147], [8.574, 9.296, 23.907], [8.576, 5.416, 22.434], [1.68, 0.236, 20.198], [10.327, 6.531, 22.143], [1.575, 1.606, 23.957], [6.498, 7.52, 14.925], [7.002, 9.225, 15.944], [3.835, 3.46, 19.091], [0.031, 6.937, 19.578], [3.326, 8.002, 23.534], [5.075, 1.606, 23.959], [2.031, 7.794, 19.639], [10.361, 2.29, 19.476], [10.325, 1.279, 22.146], [1.401, 2.96, 13.398], [5.004, 0.055, 20.273], [5.076, 6.856, 23.959], [4.881, 0.115, 15.948], [6.825, 9.252, 21.95], [10.325, 4.003, 21.953], [5.725, 0.547, 17.601], [6.793, 0.379, 19.233], [6.619, 2.994, 15.127], [6.827, 8.001, 23.534], [10.263, 8.792, 18.659], [9.952, 9.164, 15.732], [5.072, 4.047, 23.908], [8.572, 4.048, 23.909], [1.398, 3.395, 17.847], [6.826, 1.279, 22.147], [0.428, 1.006, 17.413], [8.578, 6.856, 23.959], [5.076, 0.166, 22.434], [3.31, 9.868, 17.711], [1.536, 5.343, 20.229], [3.325, 4.002, 21.949], [3.368, 6.255, 19.621], [6.755, 6.925, 19.84], [1.574, 0.166, 22.432], [5.214, 5.432, 20.282], [5.075, 5.416, 22.435], [5.075, 9.296, 23.907], [8.574, 0.167, 22.434], [6.825, 4.001, 21.951], [8.512, 0.194, 17.922], [3.395, 9.477, 19.666], [1.574, 9.297, 23.905], [9.998, 6.287, 17.823], [4.671, 7.817, 19.7], [3.326, 9.251, 21.95], [10.326, 2.752, 23.535], [8.536, 8.805, 17.274], [1.575, 5.417, 22.435], [1.574, 6.856, 23.959], [8.446, 2.451, 14.347], [7.459, 8.771, 13.245], [5.488, 3.39, 13.569], [8.324, 0.081, 14.436], [3.811, 1.838, 15.469], [7.196, 4.945, 15.256], [1.944, 3.051, 20.071], [3.359, 3.502, 16.852], [9.193, 3.274, 17.277], [7.06, 5.485, 18.407], [6.21, 4.656, 12.071], [1.493, 9.734, 16.544], [4.867, 6.945, 15.855], [3.371, 2.524, 13.399], [2.096, 7.457, 16.083], [9.886, 8.805, 10.586], [10.021, 3.842, 13.481], [7.207, 8.524, 18.807], [0.124, 6.969, 15.209], [8.273, 7.101, 15.979], [4.995, 9.095, 14.398]]}, "structure_after_r2SCAN": {"cell_angstrom": [10.5, 10.5, 29.0], "elements": "O O Si O O O O O O O Si O O O Si Si O O Si Si O O Si Si O O Si O Si Si O Si Si Si Si Si O Si Si O Si O Si O O O O O Si O O O O O O Si O O O O O O O Si O O Si O O O O O Hf O O Hf O O O O O Hf Hf Hf O Hf O O O O Hf O O O Hf O O Hf Hf O O O O O O O Hf O O O Hf Hf Hf O O O O O O O O Hf O O O Hf Hf Hf O Hf O Hf O O Hf O O O O Hf Hf Hf O O O O Dy O O Gd Dy O O Dy Gd O Gd O O Dy O Gd O O", "tags": "01011101001011010000100101111100011100000000010100001111011111011111100021121221221111222221221111221121121221112112212122112112122221121122122111111111111111111111", "positions_angstrom": [[8.918, 8.432, 8.219], [3.69, 10.107, 12.344], [9.775, 1.052, 6.986], [7.738, 10.081, 9.952], [1.323, 8.652, 12.153], [5.522, 0.684, 10.889], [4.837, 8.443, 7.817], [3.025, 4.974, 15.29], [6.283, 1.078, 8.433], [0.777, 1.049, 6.398], [6.791, 7.926, 11.939], [5.702, 6.305, 5.389], [0.891, 0.367, 10.828], [4.694, 6.446, 9.725], [7.134, 6.383, 6.261], [3.529, 9.024, 13.637], [3.78, 4.45, 5.134], [2.109, 9.531, 5.274], [1.842, 8.138, 6.115], [5.511, 2.351, 7.788], [5.824, 3.339, 16.809], [2.535, 3.349, 7.088], [4.111, 5.93, 5.785], [8.676, 3.423, 10.305], [6.579, 3.515, 7.565], [9.779, 10.322, 12.775], [0.408, 1.494, 9.812], [2.431, 6.462, 10.997], [0.175, 9.663, 11.662], [8.56, 8.688, 9.768], [4.159, 5.885, 7.409], [8.142, 3.76, 7.287], [2.794, 3.078, 8.657], [0.104, 2.463, 17.684], [1.841, 7.114, 12.334], [3.496, 6.284, 16.087], [8.94, 2.442, 6.686], [2.239, 0.499, 5.972], [9.228, 8.556, 6.629], [8.087, 7.658, 5.859], [5.133, 6.892, 8.252], [8.111, 5.044, 6.262], [3.501, 2.99, 5.823], [4.367, 2.756, 8.856], [4.866, 2.257, 6.313], [6.335, 0.705, 14.694], [2.849, 6.98, 5.466], [4.391, 4.563, 11.463], [3.508, 9.333, 8.147], [3.264, 0.193, 7.253], [6.653, 6.576, 7.803], [2.259, 8.384, 7.684], [7.687, 7.586, 10.61], [10.134, 2.709, 10.582], [0.727, 6.241, 13.072], [4.57, 9.876, 11.001], [0.204, 7.961, 6.172], [2.643, 4.484, 9.455], [7.543, 2.24, 10.385], [6.346, 6.632, 12.84], [5.46, 8.588, 11.287], [2.55, 9.998, 14.477], [8.663, 4.085, 8.798], [6.823, 0.885, 9.934], [3.603, 9.722, 9.71], [8.372, 4.306, 11.608], [3.558, 5.438, 10.427], [1.798, 1.984, 9.195], [3.151, 7.503, 13.269], [9.102, 10.183, 6.377], [2.8, 1.732, 5.041], [9.939, 0.973, 8.606], [10.531, 7.829, 23.322], [7.079, 2.216, 19.362], [8.755, -0.022, 20.225], [7.03, 2.581, 23.324], [3.61, 5.689, 17.64], [1.784, 3.874, 23.696], [3.531, 1.106, 21.935], [8.878, 6.281, 20.126], [10.529, 9.08, 21.738], [3.531, 2.58, 23.322], [5.992, 3.645, 18.769], [10.375, 0.068, 19.196], [9.974, 4.772, 15.138], [8.506, 4.932, 16.472], [8.781, 1.435, 23.748], [3.531, 6.356, 21.936], [7.032, 6.356, 21.936], [8.779, 9.124, 23.696], [8.781, 5.243, 22.224], [1.889, 0.102, 19.963], [10.532, 6.358, 21.932], [1.78, 1.433, 23.746], [6.535, 7.483, 14.804], [7.05, 9.074, 15.942], [4.008, 3.21, 18.884], [0.199, 6.742, 19.349], [3.531, 7.83, 23.323], [5.28, 1.434, 23.748], [2.224, 7.664, 19.441], [10.47, 2.125, 19.293], [10.53, 1.107, 21.936], [1.422, 2.615, 13.609], [5.209, -0.112, 20.076], [5.281, 6.684, 23.748], [5.105, -0.159, 16.082], [7.03, 9.079, 21.74], [10.53, 3.831, 21.742], [6.081, 0.607, 17.49], [7.029, 0.279, 19.158], [6.603, 2.634, 15.064], [7.032, 7.828, 23.323], [10.431, 8.609, 18.519], [10.077, 8.912, 15.655], [5.277, 3.874, 23.697], [8.777, 3.876, 23.698], [1.499, 3.305, 17.695], [7.031, 1.106, 21.936], [0.541, 0.921, 17.221], [8.783, 6.683, 23.748], [5.281, -0.007, 22.223], [3.63, 9.656, 17.523], [1.702, 5.208, 20.035], [3.53, 3.83, 21.738], [3.533, 6.132, 19.529], [6.937, 6.719, 19.66], [1.78, -0.006, 22.221], [5.382, 5.25, 20.102], [5.28, 5.244, 22.224], [5.28, 9.124, 23.696], [8.779, -0.005, 22.223], [7.03, 3.829, 21.74], [8.697, -0.045, 17.774], [3.607, 9.292, 19.507], [1.779, 9.124, 23.694], [10.043, 6.188, 17.58], [4.86, 7.654, 19.556], [3.531, 9.078, 21.739], [10.531, 2.58, 23.324], [8.69, 8.556, 17.172], [1.78, 5.244, 22.224], [1.78, 6.683, 23.748], [8.485, 2.157, 14.28], [7.438, 8.755, 13.176], [5.279, 3.002, 13.658], [8.434, -0.094, 14.406], [3.876, 1.464, 15.676], [7.286, 4.572, 14.826], [2.117, 2.808, 19.915], [3.456, 3.38, 16.696], [9.269, 3.156, 17.114], [7.185, 5.309, 18.209], [6.242, 4.519, 12.476], [1.634, 9.66, 16.412], [5.024, 6.72, 15.766], [3.292, 1.709, 13.555], [2.326, 7.439, 16.056], [9.947, 8.781, 10.523], [10.039, 3.509, 13.428], [7.369, 8.337, 18.694], [0.358, 6.708, 15.201], [8.238, 6.886, 15.803], [4.924, 8.932, 14.442]]}, "notes_on_the_results": {"known_limit": "Where our DFT code holds a lanthanide's 4f shell in the core, it uses pslibrary's PAW files with an added f projector. That projector was set by agreement with VASP, so a repeat in VASP isn't wholly independent. "}, "run_times": ["melt and quench of 2 cells with the learned potential PET-MAD, 64 runs (164 atoms): 2,118 to 5,476 s each on 4 vCPUs (AMD EPYC, Intel Xeon).", "r²SCAN relaxation in VASP, 128 runs (164 atoms): 1,031 to 5,583 s each on 16 vCPUs (AMD EPYC, Intel Xeon).", "HSE06 single point in VASP, 4 runs (164 atoms): 1,487 to 2,239 s each on 16 vCPUs (AMD EPYC)."]}